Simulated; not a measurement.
{"formula": "Ag4O3", "space_group": "C2/c", "property": "orbital make-up of the electronic states", "method": {"name": "r²SCAN, with Löwdin's projections of the states", "program": "our DFT code", "known_error": "In our tests on 61 crystals, our DFT code and VASP agreed within 0.05 eV on a centre and 1 point on a share nine times in ten, but another choice of orbitals often changes a share by 10 to 60% of itself, and typically moves a centre by 0.1 eV, or by 0.3 for an early metal's d and 0.7 for a metal's p."}, "notes": ["Our DFT code projects the states on free atoms' orbitals, made orthogonal by Löwdin's method, and our own script averages over energy, so counts and shares are approximate.", "A shell's centre is the mean energy of the middle 80% of its filled states, over all its element's atoms, and its marks are the means around their 10% and 90% points. Its count includes its share of the bonds, so a formally empty shell has one too.", "What a shell has below the lowest energy that is counted, as in the 2s bands of N, O and F, is left out, so its count can be short.", "Energies are from the Fermi level, and states are counted down to −12 eV. A shell may have gaps between its marks, so its centre is a mean and needn't be a level. Weight in a distant band can pull a mark far out, and the centre too.", "Densities of states are of both spins, and are converged to about 5%, except beside narrow peaks and in dips. Those at the Fermi level are averaged over about 0.1 eV, so beside a steep edge they take in its tail.", "The rest of the states lies in shells that aren't named, such as most elements' outer s, or in no orbital, as between the atoms. Most metals' empty p shells aren't projected on, so their neighbours' counts and shares take in part of that weight.", "The remaining notes are on the crystal's structure and ground state.", "Without a U, r²SCAN can turn an insulating oxide or halide with moments into a metal."], "caution": "The crystal's structure or ground state is in some doubt; see the notes after the results.", "values": {"filled_shells": {"Ag 4d": {"electrons_per_atom": 9.6, "centre_eV": -3.9, "lower_mark_eV": -6.0, "upper_mark_eV": -2.1}, "O 2p": {"electrons_per_atom": 5.0, "centre_eV": -4.32, "lower_mark_eV": -6.7, "upper_mark_eV": -1.4}}, "states_at_the_fermi_level_per_eV_per_atom": 0.2, "mean_states_per_eV_per_atom_in_ranges_from_the_fermi_level": {"−1.5 to 0 eV": 0.39, "−0.3 to 0 eV": 0.25, "0 to 0.3 eV": 0.44, "0 to 1.5 eV": 0.21}, "shares_at_the_fermi_level_percent": {"O 2p": 49, "Ag 4d": 41, "the rest": 10}, "states_at_the_fermi_level_per_eV_per_atom_of_its_element": {"Ag 4d": 0.15, "O 2p": 0.23}}, "structure": {"cell": {"a": 9.281, "b": 8.983, "c": 6.812, "beta": 127.71}, "sites": [["Ag", "4a", 0, 0, 0], ["Ag", "4b", 0, 0.5, 0], ["Ag", "4c", 0.25, 0.25, 0], ["Ag", "4d", 0.25, 0.25, 0.5], ["O", "4e", 0, 0.1451, 0.25], ["O", "8f", 0.2414, 0.3837, 0.2397]], "relaxed_in": "r²SCAN", "starting_structure": "a calculated one, made by putting other elements into a structure from the Materials Project or the Crystallography Open Database and relaxing it with the learned potential PET-OMat"}, "ground_state": {"method": "r²SCAN", "program": "our DFT code", "energy_above_hull_meV_per_atom": 17, "magnetic_order": "antiferromagnetic"}, "notes_on_the_results": {"notes": ["Within 1.5 eV of the Fermi level the density of states, per eV and atom and averaged over about 0.1 eV, is highest (0.85) at −1.15 eV. It stays above half of that from −1.33 to −0.93 eV. Within 1.5 eV of the Fermi level it is lowest (0.042) at +1.00 eV.", "The remaining notes are on the crystal's structure and ground state.", "The crystal's relaxation began in space group I4_1/amd with 14 atoms in the primitive cell, and didn't keep that symmetry.", "DFT often gives a metal weak moments that the real one lacks, so this one's may not be real.", "Against the structure on which the magnetic orders were first compared, the lowest one's relaxation strains the crystal by up to 5.0% and shifts atoms by up to 0.18 Å."]}, "run_times": {"this_property": ["Our DFT code, r²SCAN single point with density of states (28 atoms, 120 k-points, 720-point k-mesh for the density of states, spin-polarised): 2.7 min on 16 vCPUs (AMD EPYC)."]}}